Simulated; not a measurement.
{"step": "Mo(CH2CHCH2)Cp(CO)2* + O* → Mo(CH2CHCH2)(CO)2* + cyclo[CH(O)CHCHCHCH]*", "abbreviations": {"Cp": "cyclopentadienyl, C5H5"}, "face": "Mo(111)", "about": "Part of a network of reactions for the thermal atomic layer deposition of Mo on itself. The slab was cut from the crystal at rev-vdW-DF2's lattice (a = 3.149 Å), and is 9.7 Å thick, with its lowest 50% of atoms held. In rev-vdW-DF2 its surface energy is 8% above that of the lowest face that was tried, (110). In rev-vdW-DF2's tests of this slab with Cl, CO and an adatom, a finer k-mesh than the energies' moved an energy of adsorption by up to 0.03 eV (1.5%), a wider cell (where the site was the same) by 0.010 eV (0.6%), and more held layers by 0.06 eV (3.7%), where the percentages are of those energies' mean size.", "method": "Plane-wave PAW DFT in our DFT code. rev-vdW-DF2 made the structures and vibrations, from starts that learned potentials proposed, and r²SCAN+rVV10, optB88-vdW and RPBE are single points on those structures. optB88-vdW is close kin to rev-vdW-DF2, so their agreement shows little, and RPBE has no dispersion, so it binds large fragments too weakly. A star marks what is adsorbed. Each fragment is alone in its cell on a clean face, where a film that grows is crowded and rough. Energies are electronic, with no zero-point energy unless they say so. The slab is Mo108, with its lowest 54 atoms held, in a cell of 1.55 nm² by 27.5 Å, with a dipole correction. Its k-mesh is 2×2 shifted for structures and 2×2 shifted for energies, which are extrapolated from a Gaussian smearing of 0.2 eV. Each energy had a search for lower electronic states. rev-vdW-DF2's also tested for a magnet, and the other methods have spin only where it found one. Wavenumbers are with the slab held still, so by the reduced mass the stretch of a bond to one of its atoms is too low, by up to about half where that atom is much the lighter. Reactants and products are each at their lowest found, and apart, from runs that aren't among those timed here. For a metal complex that any cycle doses, a whole silane, H2, O2, O3 and N2O, that is only among the forms in which it lands from the gas. Atoms count as bonded within 1.22 times the sum of their covalent radii plus 0.1 Å, and hollows of different stacking aren't told apart.", "search": "The learned potential PET-MAD began 64 scans, and refined the lowest. Another learned potential climbed from 32 copies of the lowest tops. A second search began from a low pose of Mo(CH2CHCH2)Cp(CO)2* that DFT had relaxed. DFT tried 5 of the lowest paths, and a lower one may exist. Moves between sites and conformers are taken to be faster than the step. One calculator jumped between all these structures, which is the likely cause of any warning on its trajectory's energy.", "known_errors": ["Against 15 barriers of small molecules on Ru, Rh, Ir and NiAl, derived from measurements (three are those of functionals that match molecular beams, one of them RPBE), the mean absolute error was 0.41 eV (46% of the mean size) in rev-vdW-DF2, 0.50 (55%) in r²SCAN+rVV10, 0.35 (39%) in optB88-vdW and 0.16 (18%) in RPBE. On average rev-vdW-DF2 put the 7 from the gas 0.56 eV (77%) too low, the 5 splittings on the surface 0.29 eV (31%) too low and the 3 recombinations 0.28 eV (22%) too high. In rev-vdW-DF2, 29 differences between them of over 0.2 eV (0.87 on average) were 58% off, and 86% had the right sign. So rev-vdW-DF2 missed our pass mark (0.2 eV and 25%, with differences under 50% off and 85% right in sign). RPBE met it. Trends between faces are barely tested. No measured case had a halogen, a precursor or a large ligand, or was on Mo or a silicide.", "In all 26 whole reactions that were checked against tabulated enthalpies (of metal halides, carbonyls and RuO₄), all four methods put the way from the gaseous precursor to the film too far uphill, by a mean 1.6 to 1.9 eV a molecule (47% to 57% of the mean size). Their spread doesn't show this error, and how it's shared among the steps is unknown.", "A random 162 steps were searched again on PET-MAD alone, about three times as hard and from another seed. In rev-vdW-DF2 its top was over 0.1 eV lower (about 14% of a typical barrier) in 24, and that much higher in 11. Only 10 of the lower ones were converged saddles that lead to the products, and those were at most 0.5 eV lower.", "As a test of the program alone, VASP made r²SCAN+rVV10 single points on the same structures for 1099 steps of smaller fragments without spin. Its barriers differed from our DFT code's by a mean 0.004 eV (0.6% of their mean size), and by at most 0.03."], "outcome": "On the lowest proposed path DFT couldn't converge this step's saddle, so the barrier is only an estimate, which may be too high or too low. The top is no stationary point: DFT relaxed it with its reacting coordinates held where PET-MAD's path was highest, and with springs on any other bond within the adsorbate that was about to part. ", "reaction_energy_eV": {"rev-vdW-DF2": 0.51, "r²SCAN+rVV10": 0.5, "optB88-vdW": 0.56, "RPBE": 0.43, "range": "0.13 eV, 26% of their mean size (0.06 eV without RPBE)", "signs": "agree"}, "in_rev-vdW-DF2": {"apart": {"Mo(CH2CHCH2)Cp(CO)2*": "Mo to 4 Mo; C to 1 Mo; C to 2 Mo (×3); C to 4 Mo; O to 2 Mo; O to 1 Mo", "O*": "O to 4 Mo", "Mo(CH2CHCH2)(CO)2*": "Mo to 7 Mo; C to 1 Mo (×2); C to 2 Mo (×2); O to 2 Mo (×2)", "cyclo[CH(O)CHCHCHCH]*": "O to 1 Mo; C to 1 Mo (×2); C to 2 Mo (×2)"}, "at_the_top": {"bonds_to_the_slab_Å": {"Mo1–Mo(s)": [2.57, 2.79, 2.81, 3.09], "C7–Mo(s)": [2.38], "C10–Mo(s)": [2.28], "C12–Mo(s)": [2.46, 2.52], "H13–Mo(s)": [2.14], "C18–Mo(s)": [2.29], "C20–Mo(s)": [2.13, 2.19, 2.28, 2.32], "O21–Mo(s)": [2.17], "C22–Mo(s)": [2.15, 2.48], "O23–Mo(s)": [2.11], "O24–Mo(s)": [1.95, 2.02]}, "own_bonds_Å": {"Mo1–C2": 2.38, "Mo1–C5": 2.24, "C2–C5": 1.4, "Mo1–C7": 2.39, "C5–C7": 1.44, "C10–C12": 1.5, "C12–C14": 1.5, "C14–C16": 1.43, "C10–C18": 1.44, "C16–C18": 1.42, "Mo1–C20": 2.1, "Mo1–O21": 2.22, "C20–O21": 1.38, "Mo1–C22": 2.05, "C22–O23": 1.28}, "bader_charge_e": -3.3, "bader_charges_e": {"Mo1": 1.03, "C2": -0.17, "C5": -0.14, "C7": -0.32, "C10": -0.18, "C12": -0.29, "C14": 0.15, "C16": -0.08, "C18": -0.14, "C20": -0.43, "O21": -1.06, "C22": 0.14, "O23": -1.14, "O24": -0.99}, "work_function_eV": {"clean": 4.27, "with_it": 4.05}, "d_band_centre_of_the_bonded_atoms_when_clean_eV": -0.15, "largest_move_of_a_slab_atom_Å": 0.33, "wavenumbers_cm-1": "436i 73 90 101 106 122 125 137 147 161 171 184 249 263 278 286 307 333 345 361 378 379 393 427 431 473 489 513 533 573 604 688 718 725 735 769 777 837 855 878 882 900 918 925 978 981 994 1003 1029 1049 1073 1140 1173 1208 1220 1294 1296 1341 1354 1369 1413 1484 2567 2903 2936 3004 3036 3042 3045 3122 3124 3136"}}, "notes": ["Whatever has over nine atoms other than H is in a wider cell than the rest. Each energy is taken against its own cell's clean slab."], "run_times": ["a search for a fragment's poses with the learned potential PET-MAD (131 atoms): 2,423 s on 16 vCPUs (AMD EPYC).", "a search for a step's saddles with the learned potential PET-MAD, 2 runs (132 atoms): 7,088 to 7,762 s each on 16 vCPUs (AMD EPYC).", "rev-vdW-DF2 search for a saddle and its ends in our DFT code, with the learned potential PET-MAD choosing the steps, 2 runs (132 atoms): 18,420 to 22,306 s each on 16 vCPUs (AMD EPYC, Intel Xeon).", "rev-vdW-DF2 relaxation of a slab in our DFT code (108 atoms): 110 s on 16 vCPUs (AMD EPYC).", "rev-vdW-DF2 single point on a slab in our DFT code, with a search for lower electronic states, 3 runs (108 to 132 atoms): 54 to 965 s each on 16 vCPUs (AMD EPYC, Intel Xeon).", "r²SCAN+rVV10 single point on a slab in our DFT code, with a search for lower electronic states, 2 runs (108 to 132 atoms): 330 to 775 s each on 16 vCPUs (AMD EPYC, Intel Xeon).", "optB88-vdW single point on a slab in our DFT code, with a search for lower electronic states, 2 runs (108 to 132 atoms): 64 to 74 s each on 16 vCPUs (AMD EPYC).", "RPBE single point on a slab in our DFT code, with a search for lower electronic states, 2 runs (108 to 132 atoms): 58 to 70 s each on 16 vCPUs (AMD EPYC).", "searches for saddles and their ends with a learned potential, and not DFT (132 atoms): 42 s on one shared H100.", "rev-vdW-DF2 force constants of an adsorbate by finite differences in our DFT code, 4 runs (132 atoms): 1,302 to 4,688 s each on 16 vCPUs (AMD EPYC, Intel Xeon)."]}